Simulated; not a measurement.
{"formula": "V3Ni2Pd2As4", "space_group": "Pm", "property": "plasma frequency and Fermi velocity", "method": {"name": "r²SCAN", "program": "The DFT code and BoltzTraP2 26.3.1", "known_error": "In our tests on 28 metals, its plasma frequencies missed the measured ones by 13% in the median and were mostly too high, most of all in the magnets Fe and FeSn, at 1.7 and 2.6 times the measured."}, "notes": ["BoltzTraP2 interpolated the bands from 342 irreducible k-points. The sums over the Fermi surface are at 300 K, without spin–orbit coupling. The plasma frequency is Drude's, unscreened. All electrons are taken to have one mean free path λ, which isn't calculated. Correlations that make electrons heavier are left out.", "These are the figures of the magnetic order that is given, and can change much with that order.", "The remaining notes are on the crystal's structure and ground state.", "r²SCAN can give a metal moments that are too large, or that the real one lacks, and can choose the wrong order."], "caution": "The crystal's structure or ground state is in some doubt; see the notes after the results.", "structure": {"cell": {"a": 6.172, "b": 3.789, "c": 7.154, "beta": 90.04}, "sites": [["V", "1a", 0, 0, 0], ["V", "1a", 0.4942, 0, 0.1351], ["V", "1b", 0.562, 0.5, 0.5097], ["Ni", "1a", 0.4025, 0, 0.7695], ["Ni", "1b", 0.6526, 0.5, 0.88], ["Pd", "1a", 0.8831, 0, 0.3904], ["Pd", "1b", 0.1894, 0.5, 0.2535], ["As", "1a", 0.2851, 0, 0.4634], ["As", "1a", 0.7826, 0, 0.716], ["As", "1b", 0.2656, 0.5, 0.9133], ["As", "1b", 0.7729, 0.5, 0.1835]], "relaxed_in": "r²SCAN", "starting_structure": "a calculated one from the Open Quantum Materials Database"}, "values": {"plasma_frequency_eV": 1.79, "rms_fermi_velocity_1e5_m_per_s": 1.94, "resistivity_times_mean_free_path_1e-16_ohm_m2": 33.9, "lowest_plasma_frequency_eV": 1.21, "highest_plasma_frequency_eV": 2.18, "resistivity_times_mean_free_path_along_best_axis_1e-16_ohm_m2": 26.3, "resistivity_times_mean_free_path_along_worst_axis_1e-16_ohm_m2": 59.6, "spin_polarisation_of_current_percent": -13}, "ground_state": {"method": "r²SCAN", "program": "dft", "energy_above_hull_meV_per_atom": 46, "magnetic_order": "ferrimagnetic", "kind_of_order_is_decided_in_this_method": false}, "notes_on_the_results": {"notes": ["The plasma frequency is 2.18 eV along b, 1.85 at 21° from the normal to the bc plane and 1.21 at 20° from [10−1], with a root mean square of 1.79.", "The resistivity times λ is 26.3 × 10⁻¹⁶ Ω m² along b, 29.8 at 20° from the normal to the bc plane and 59.6 at 20° from [10−1], with a harmonic mean of 33.9.", "The mean plasma frequency is 1.18 eV for the majority spin and 1.34 eV for the minority spin, which add in squares. In these sums the two spins have 0.25 and 0.24 states per eV and atom, with root-mean-square velocities of 1.80 and 2.09 × 10⁵ m/s. With one relaxation time, the current's spin polarisation is 13%, in favour of the minority spin.", "The remaining notes are on the crystal's structure and ground state.", "The magnetic order is undecided, since the lowest states are too close to rank with confidence."]}, "run_times": {"this_property": ["r²SCAN single point with band energies, 3 runs (11 atoms, 512 k-points, spin-polarised): from 64 s (bands at 130 k-points) to 2.4 min (bands at 342 k-points) on 16 vCPUs (AMD EPYC), summing to 4.7 min.", "BoltzTraP2, band interpolation and Boltzmann transport, 2 runs (11 atoms): 5 s (12 bands, 130 irreducible k-points) and 6 s (13 bands, 342 irreducible k-points) on 4 vCPUs (Intel Xeon).", "Together these used 75 vCPU-minutes."]}}